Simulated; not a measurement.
{"formula": "Sc4PdCu2Ag", "space_group": "R-3m", "property": "orbital make-up of the electronic states", "method": {"name": "r²SCAN, with Löwdin's projections of the states", "program": "our DFT code", "known_error": "In our tests on 61 crystals, our DFT code and VASP agreed within 0.05 eV on a centre and 1 point on a share nine times in ten, but another choice of orbitals often changes a share by 10 to 60% of itself, and typically moves a centre by 0.1 eV, or by 0.3 for an early metal's d and 0.7 for a metal's p."}, "notes": ["Our DFT code projects the states on free atoms' orbitals, made orthogonal by Löwdin's method, and our own script averages over energy, so counts and shares are approximate.", "A shell's centre is the mean energy of the middle 80% of its filled states, over all its element's atoms, and its marks are the means around their 10% and 90% points. Its count includes its share of the bonds, so a formally empty shell has one too.", "Energies are from the Fermi level, and states are counted down to −12 eV, or −17 for Sc 3d. A shell may have gaps between its marks, so its centre is a mean and needn't be a level. Weight in a distant band can pull a mark far out, and the centre too.", "Densities of states are of both spins, and are converged to about 5%, except beside narrow peaks and in dips. Those at the Fermi level are averaged over about 0.1 eV, so beside a steep edge they take in its tail.", "The rest of the states lies in shells that aren't named, such as most elements' outer s, or in no orbital, as between the atoms. Most metals' empty p shells aren't projected on, so their neighbours' counts and shares take in part of that weight.", "The d shell of Sc is wide enough to take in part of the neighbours' states, so its weight in the filled states and at the Fermi level can be too high."], "values": {"filled_shells": {"Sc 3d": {"electrons_per_atom": 1.9, "centre_eV": -1.94, "lower_mark_eV": -4.6, "upper_mark_eV": -0.2}, "Pd 4d": {"electrons_per_atom": 9.3, "centre_eV": -3.8, "lower_mark_eV": -4.3, "upper_mark_eV": -2.7}, "Cu 3d": {"electrons_per_atom": 9.7, "centre_eV": -3.19, "lower_mark_eV": -3.7, "upper_mark_eV": -2.7}, "Ag 4d": {"electrons_per_atom": 9.7, "centre_eV": -5.58, "lower_mark_eV": -5.8, "upper_mark_eV": -4.9}}, "states_at_the_fermi_level_per_eV_per_atom": 0.68, "mean_states_per_eV_per_atom_in_ranges_from_the_fermi_level": {"−1.5 to 0 eV": 0.54, "−0.3 to 0 eV": 0.71, "0 to 0.3 eV": 0.63, "0 to 1.5 eV": 1.01}, "shares_at_the_fermi_level_percent": {"Sc 3d": 60, "Cu 3d": 4, "Pd 4d": 3, "Ag 4d": 1, "the rest": 31}, "states_at_the_fermi_level_per_eV_per_atom_of_its_element": {"Sc 3d": 0.82, "Pd 4d": 0.16, "Cu 3d": 0.12, "Ag 4d": 0.072}}, "structure": {"cell": {"a": 4.666, "c": 22.867}, "sites": [["Sc", "6c", 0, 0, 0.1222], ["Sc", "6c", 0, 0, 0.3725], ["Pd", "3a", 0, 0, 0], ["Cu", "6c", 0, 0, 0.2475], ["Ag", "3b", 0, 0, 0.5]], "relaxed_in": "r²SCAN", "starting_structure": "a calculated one from the Alexandria database"}, "ground_state": {"method": "r²SCAN", "program": "our DFT code", "energy_above_hull_meV_per_atom": 14, "magnetic_order": "none"}, "notes_on_the_results": {"notes": ["Within 1.5 eV of the Fermi level the density of states, per eV and atom and averaged over about 0.1 eV, is highest (1.76) at +0.85 eV. It stays above half of that from +0.43 to +0.97 eV. Within 1.5 eV of the Fermi level it is lowest (0.24) at −1.40 eV."]}, "run_times": {"this_property": ["Our DFT code, r²SCAN single point with density of states (8 atoms, 9×9×9 k-mesh, 17×17×17 k-mesh for the density of states): 32 s on 16 vCPUs (AMD EPYC)."]}}